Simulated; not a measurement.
{"formula": "MgCd4Se5", "space_group": "I-4", "property": "phonon spectrum", "method": {"name": "harmonic phonons by finite displacements in r²SCAN+rVV10", "program": "The DFT code for the forces and phonopy 4.13 for the dynamical matrices, with our own scripts for the force constants, their interpolation and the sums", "known_error": "In our tests of r²SCAN on insulators without moments, the highest optical frequency at Γ, without any longitudinal shift, was typically 1.3% from the measured one (91 crystals) and the entropy at 298 K 1.2% (62), with nine in ten within about 6 and 4%, but one soft polar mode was 30% too low. Those tests had phonopy's usual interpolation, and not this one, which hasn't been tested against measurement. It's least sure for the softest sound waves, which it can make too stiff or too soft, and so for the displacements, above all in layers, chains or molecules."}, "notes": ["The force constants are from frozen waves at 4 distinct wavevectors, on a superlattice that is at least 12 Å across.", "The LO–TO splitting is from Born charges and ε∞ found by perturbation theory with r²SCAN.", "The optical frequencies at Γ are without the shift of the longitudinal modes.", "The sums over the modes are given whether or not the crystal survives to each temperature, and leave out anharmonicity and thermal expansion.", "An instability between the calculated wavevectors could be missed, as could a weak one to a uniform strain.", "The Debye temperature is that of a Debye spectrum with the same mean frequency, and can lie far from the usual one, which rests on the sound waves.", "Wavevectors q are in the reciprocal axes of the conventional cell. After ≡ comes the shortest equivalent one.", "The remaining notes are on the crystal's structure and ground state.", "The gap in r²SCAN+rVV10 is typically 20 to 30% too narrow, by our tests."], "values": {"has_imaginary_modes": false, "highest_frequency_cm-1": 297, "optical_frequencies_at_gamma_cm-1": [47, 48, 53, 53, 58, 66, 66, 75, 124, 142, 142, 142, 171, 171, 172, 172, 173, 176, 176, 181, 189, 190, 190, 193, 282, 282, 282], "highest_longitudinal_frequency_at_gamma_cm-1": 297, "frequencies_at_zone_boundary_cm-1": {"q = (1/2, 1/2, 0)": [31, 34, 40, 40, 44, 45, 49, 55, 68, 71, 80, 95, 139, 147, 157, 170, 170, 171, 176, 176, 180, 182, 182, 188, 191, 193, 199, 283, 284, 296], "q = (1/2, 0, 1/2)": [33, 34, 36, 40, 43, 48, 50, 55, 66, 70, 99, 113, 129, 139, 143, 173, 173, 174, 176, 176, 178, 179, 187, 189, 190, 192, 194, 284, 286, 290], "q = (0, 0, 1) ≡ (1, 0, 0)": [40, 40, 41, 41, 45, 45, 45, 55, 55, 64, 102, 108, 125, 125, 158, 175, 176, 178, 178, 178, 180, 183, 183, 187, 190, 190, 194, 285, 290, 290]}, "dispersion_cm-1": {"(ζ, 0, 0)": {"ζ = 0": [0, 0, 0, 47, 48, 53, 53, 58, 66, 66, 75, 124, 142, 142, 145, 171, 172, 172, 173, 175, 176, 181, 189, 189, 190, 193, 198, 282, 282, 297], "ζ = 1/2*": [27, 31, 40, 43, 45, 48, 52, 56, 62, 69, 69, 114, 133, 147, 152, 169, 171, 172, 176, 178, 180, 182, 186, 189, 189, 191, 196, 283, 286, 293], "ζ = 1": [40, 40, 41, 41, 45, 45, 45, 55, 55, 64, 102, 108, 125, 125, 158, 175, 176, 178, 178, 178, 180, 183, 183, 187, 190, 190, 194, 285, 290, 290]}, "(ζ, ζ, 0)": {"ζ = 0": [0, 0, 0, 47, 48, 53, 53, 58, 66, 66, 75, 124, 142, 142, 145, 171, 172, 172, 173, 175, 176, 181, 189, 189, 190, 193, 198, 282, 282, 297], "ζ = 1/4*": [17, 25, 42, 43, 45, 48, 50, 53, 63, 69, 73, 115, 138, 148, 151, 167, 171, 172, 174, 175, 180, 180, 187, 188, 191, 192, 198, 282, 283, 296], "ζ = 1/2": [31, 34, 40, 40, 44, 45, 49, 55, 68, 71, 80, 95, 139, 147, 157, 170, 170, 171, 176, 176, 180, 182, 182, 188, 191, 193, 199, 283, 284, 296]}, "(0, 0, ζ)": {"ζ = 0": [0, 0, 0, 47, 48, 53, 53, 58, 66, 66, 75, 124, 142, 142, 145, 171, 171, 172, 172, 176, 176, 181, 187, 190, 190, 193, 200, 282, 282, 296], "ζ = 1/2*": [38, 38, 38, 42, 42, 45, 51, 56, 63, 63, 92, 118, 136, 138, 138, 174, 174, 174, 176, 178, 178, 178, 188, 188, 189, 190, 193, 285, 285, 289], "ζ = 1": [40, 40, 41, 41, 45, 45, 45, 55, 55, 64, 102, 108, 125, 125, 158, 175, 176, 178, 178, 178, 180, 183, 183, 187, 190, 190, 194, 285, 290, 290]}}, "density_of_states": {"bin_width_cm-1": 20, "percent_of_modes": [0, 9, 18, 7, 2, 3, 6, 5, 21, 19, 0, 0, 0, 0, 10]}, "mean_frequency_cm-1": 138, "mean_frequency_by_element_cm-1": {"Mg": 250, "Cd": 99, "Se": 146}, "debye_temperature_of_the_mean_frequency_K": 264, "widest_gap_cm-1": 82, "branch_groups": [{"branches": 15, "range_cm-1": [0, 158], "kinetic_energy_percent": {"Cd": 58, "Se": 38}}, {"branches": 12, "range_cm-1": [167, 200], "kinetic_energy_percent": {"Se": 73, "Cd": 27}}, {"branches": 3, "range_cm-1": [282, 297], "kinetic_energy_percent": {"Mg": 81, "Se": 19}}], "zero_point_energy_meV_per_atom": 25.6, "vibrational_free_energy_meV_per_atom": {"50 K": 24, "100 K": 18, "200 K": -8, "298 K": -46, "600 K": -203, "1000 K": -471}, "vibrational_entropy_J_per_K_mol_atoms": {"50 K": 7.7, "100 K": 17.4, "200 K": 31.6, "298 K": 40.9, "600 K": 57.9, "1000 K": 70.5}, "isochoric_heat_capacity_J_per_K_mol_atoms": {"50 K": 10.3, "100 K": 17.7, "200 K": 22.6, "298 K": 23.8, "600 K": 24.6, "1000 K": 24.8}, "isochoric_specific_heat_at_298_K_J_per_g_K": 0.274, "mean_on_site_force_constant_N_per_m": {"Mg": 98, "Cd": 90, "Se": 118}, "rms_displacement_along_one_axis_at_298_K_Å": {"Mg": 0.132, "Cd": 0.145, "Se": 0.126}, "rms_displacement_along_one_axis_at_0_K_Å": {"Mg": 0.061, "Cd": 0.048, "Se": 0.046}, "rms_displacement_by_axis_at_298_K_Å": {"Mg": {"c": 0.133, "perpendicular to c": 0.131}, "Cd": {"c": 0.146, "perpendicular to c": 0.145}, "Se": {"c": 0.127, "perpendicular to c": 0.126}}}, "structure": {"cell": {"a": 9.589, "c": 6.065}, "sites": [["Mg", "2a", 0, 0, 0], ["Cd", "8g", 0.1003, 0.2984, 0.5008], ["Se", "2c", 0, 0.5, 0.25], ["Se", "8g", 0.0973, 0.8044, 0.757]], "relaxed_in": "r²SCAN+rVV10", "starting_structure": "a calculated one, made by putting other elements into a structure from the Materials Project or the Crystallography Open Database and relaxing it with the learned potential PET-OMat"}, "ground_state": {"method": "r²SCAN+rVV10", "program": "dft", "energy_above_hull_meV_per_atom": 6, "magnetic_order": "none"}, "notes_on_the_results": {"notes": ["For the interpolation, each force constant, apart from the dipoles' part, which is summed by Ewald's method, is shared among its pair's periodic images, with weights that fall as the seventh power of their distance, and the shares are then adjusted to meet Born and Huang's conditions of rotational invariance and zero stress. That leaves the modes at the superlattice's own wavevectors as they were calculated.", "The zone's boundary is listed only where a wave doubles the cell. The softest mode there has 64% of its kinetic energy on Cd and 36% on Se, and moves the atoms mostly perpendicular to c.", "The dispersion's lines are in the reciprocal axes of the conventional cell, and run from Γ up to the wave that doubles the primitive cell. A point with * is interpolated, which is least sure for the lowest branches, and can make a real mode imaginary, or an imaginary one real. At ζ = 0 the longitudinal modes have their shift for that direction."]}, "run_times": {"this_property": ["r²SCAN+rVV10 single point, 71 runs: from 20 s (10 atoms, 128 k-points) to 45 s (20 atoms, 64 k-points) on 16 vCPUs (AMD EPYC), summing to 40 min.", "r²SCAN DFPT permittivity and Born charges with their ground state (10 atoms, 96 k-points, 8×8×8 k-mesh for the density and further k-points of its own for the field's response): 1.8 min on 16 vCPUs (AMD EPYC).", "phonopy, phonon spectrum and thermal properties from given force constants (10 atoms): 3 s on 4 vCPUs (AMD EPYC).", "phonopy, phonon spectrum and thermal properties from given force constants (10 atoms): 18 s on 1 vCPU (Intel Xeon).", "phonopy, phonon density of states from given force constants (10 atoms): 7 s on 1 vCPU (Intel Xeon).", "phonopy, phonon dispersion from given force constants (10 atoms): 1 s on 1 vCPU (Intel Xeon).", "Together these used 11 vCPU-hours."]}}